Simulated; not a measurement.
{"material": "P6₃/mmc La(0001) on R-3m PdCoO₂(0001)", "family": "joints between two conductors", "design": {"substrate": "PdCoO2", "film": "La", "fit": 1}, "method": "One abrupt interface between two stoichiometric slabs in vacuum, at 0 K, with the film strained to the substrate. Indices are on the axes of each space group's standard setting. Each crystal was relaxed beforehand in r²SCAN+rVV10 in VASP. The learned potential PET-MAD ranked its faces and endings, and with D3 chose the arrangement, and but for magnetic metals and some other magnets set the film's thinning and inner displacements and each slab's far face, which DFT holds as they are. r²SCAN+rVV10 in our DFT code (PAW, 480 eV, dipole correction) relaxed up to 6 Å on each side of the interface, and the same atoms of each slab alone, for up to three pairs of endings. The values are those of the pair with the highest work of separation less the cost of its two cuts, which is the potential's less what the bare slabs gain in DFT.", "check_against_measurements": {"summary": "The works were compared with published values for 30 pairs. The 6 pairs of solid elements, whose values rest on estimated surface energies, were 0.27 J/m² off (root mean square), but the 24 of a metal on a carbide, nitride or boride, mostly measured as liquid drops and then raised by 28% (the median by which the solid metals' calculated surface energies exceed their liquids' measured surface tensions), were 1.3 J/m² too high on average, and their differences hardly beat predicting none (1.15 against 1.26 J/m²). The work functions of 41 faces, nearly all of elements, were 0.31 eV off, and 0.11 eV too low on average. Works between other compounds, and the distance, are unchecked. About a fifth of the library was added after this comparison: most of its magnets, ordered alloys and semimetals, every crystal of over 24 atoms, and those with Pr, Nd or a noble gas.", "properties": {"work of separation": {"bar": "missed, with an error in a change of 1.18 J/m², against a bar of 0.45 and 1.44 for predicting no change", "least_change_taken_as_resolved": "1.45 J/m²"}, "contact potential": {"bar": "missed, with an error in a change of 0.41 eV, against a bar of 0.30 and 0.82 for predicting no change", "least_change_taken_as_resolved": "0.45 eV"}}}, "warnings": ["Nothing tests how far the two crystals would react in time, or whether this interface could be grown. Other faces, endings or oxygen contents can give very different values."], "caution": "Some of these results are doubtful; see the notes after them.", "substrate": {"formula": "PdCoO2", "space_group": "R-3m", "lattice_lengths_A": [2.817, 2.817, 17.74], "face": "(0001)", "cells_in_the_ending": 1, "outer_planes_before_relaxing": "O, Co at 1.0 Å, O at 1.9 Å", "on_the_relaxed_bare_face": "each element's outermost atom lies at a depth of 0.0 Å for O, 0.9 Å for Co and 3.8 Å for Pd", "bare_work_function_eV": 7.89}, "film": {"formula": "La", "space_group": "P6_3/mmc", "lattice_lengths_A": [3.75, 3.75, 11.956], "face": "(0001)", "cells_in_the_ending": 1, "outer_planes_before_relaxing": "La, La at 3.0 Å", "note": "The lattice lengths are the unstrained crystal's, and the bare levels the strained film's.", "bare_work_function_eV": 3.38}, "fit": "4 cells of La(0001) on 7 of PdCoO₂(0001), with [2-1-10] along [41-50], in 48.1 Å² and 72 atoms; the film is strained by −0.6% and −0.6% in the plane and +0.9% along its normal", "values": {"work_of_separation_J_per_m2": 5.48, "shortest_distance_across_A": 2.25, "contact_potential_eV": -4.51}, "standard_errors": {}, "definitions": {"work_of_separation_J_per_m2": "The energy to part the interface into two relaxed slabs, with the film still strained.", "shortest_distance_across_A": "The shortest distance between an atom of the substrate and one of the film.", "contact_potential_eV": "The film's work function less the substrate's, on the bare faces that join."}, "search": ["the learned potential PET-MAD, with D3's dispersion, relaxed 32 placings of 2 pairs of endings, and has a work of separation of 4.97 J/m² for this one", "PdCoO₂ ends, before relaxing and in one cell of its face, in O, Co at 1.0 Å, O at 1.9 Å", "La ends, before relaxing and in one cell of its face, in La, La at 3.0 Å"], "other_endings": ["in the same DFT with PdCoO₂ ending in Pd, O at 2.0 Å, Co at 3.0 Å, which ranks 0.86 J/m² behind: contact potential −1.14 eV and work of separation 4.64 J/m², with a bare work function of 4.52 eV for PdCoO₂ and La–Pd nearest across (its joined cell's furthest atom, of La, moved 2.40 Å; less sure, for a rearranged joined cell, a rearranged bare slab and a slab that may have changed form)"], "bonding": "shortest distance across 2.25 Å (La–O, the film's atom first); contacts within 1.17 times their covalent radii and 0.7 Å of both atoms' shortest: La–O 22.9 per nm² at 2.25–2.93 Å, La–Co 2.1 per nm² at 2.97 Å", "structure": {"cell_A": [[-1.409, 7.319, 0.0], [-5.634, -4.879, 0.0], [0.0, 0.0, 33.6]], "symbols": "Pd O Co O Pd O Co O Pd O Co O Pd O Co O Pd O Co O Pd O Co O Pd O Co O Pd O Co O Pd O Co O Pd O Co O Pd O Co O Pd O Co O Pd O Co O Pd O Co O La La La La La La La La La La La La La La La La", "substrate_atoms": 56, "positions_from_the_learned_potential_A": [[-5.62, 0.01, 6.63], [-5.64, 0.0, 8.69], [-2.82, -1.62, 9.63], [-4.23, -0.81, 10.59], [-4.22, -0.82, 12.56], [-4.21, -0.81, 14.55], [-4.23, -2.44, 15.51], [-2.83, -1.58, 16.57], [-5.62, -4.87, 6.63], [-0.0, 0.0, 8.69], [-4.23, 0.82, 9.63], [-5.64, 1.63, 10.59], [-5.64, 1.63, 12.57], [-5.65, 1.65, 14.56], [-5.65, -0.01, 15.47], [-4.28, 0.82, 16.48], [-4.22, 2.45, 6.63], [-4.23, 2.44, 8.69], [-1.41, 0.82, 9.63], [-2.82, 1.63, 10.59], [-2.82, 1.63, 12.58], [-2.82, 1.63, 14.59], [-2.82, 0.0, 15.51], [-1.42, 0.82, 16.69], [-4.22, -2.43, 6.63], [-4.23, -2.44, 8.69], [-2.82, 3.26, 9.63], [-4.23, 4.07, 10.59], [-4.23, 4.06, 12.58], [-4.22, 4.07, 14.59], [-4.24, 2.44, 15.52], [-2.82, 3.25, 16.67], [-1.4, 2.45, 6.63], [-1.41, 2.44, 8.69], [-5.64, 3.26, 9.63], [-5.64, -3.25, 10.59], [-5.64, -3.26, 12.57], [-5.65, -3.26, 14.59], [-0.01, -0.0, 15.52], [-5.64, 3.25, 16.61], [-2.81, 4.89, 6.63], [-2.82, 4.88, 8.69], [-5.64, -1.62, 9.63], [-1.41, 4.07, 10.59], [-1.42, 4.06, 12.57], [-1.43, 4.04, 14.57], [-1.42, 2.43, 15.53], [-5.6, -1.61, 16.48], [-2.81, 0.01, 6.63], [-2.82, 0.0, 8.69], [-1.41, 5.69, 9.63], [-1.41, -0.81, 10.59], [-1.41, -0.82, 12.58], [-1.4, -0.81, 14.59], [-2.82, 4.88, 15.53], [-1.39, 5.63, 16.54], [-3.08, 4.4, 26.97], [-3.76, 2.37, 24.19], [-2.46, 3.72, 21.12], [-4.27, 4.26, 18.37], [-2.37, 0.74, 26.97], [-3.05, -1.29, 24.19], [-1.76, 0.05, 21.11], [-3.35, 0.56, 18.48], [-5.89, 1.96, 26.97], [-0.94, 4.81, 24.19], [-5.27, 1.25, 21.13], [-1.38, 6.94, 18.43], [-5.19, -1.7, 26.97], [-0.24, 1.15, 24.19], [-4.61, -2.34, 21.07], [-0.93, 3.23, 18.49]], "relaxed_positions_A": [[-5.62, 0.01, 6.63], [-5.64, 0.0, 8.69], [-2.82, -1.62, 9.63], [-4.23, -0.81, 10.59], [-4.22, -0.82, 12.57], [-4.22, -0.82, 14.56], [-4.22, -2.44, 15.52], [-2.83, -1.59, 16.57], [-5.62, -4.87, 6.63], [-0.0, 0.0, 8.69], [-4.23, 0.82, 9.63], [-5.64, 1.63, 10.59], [-5.63, 1.63, 12.57], [-5.63, 1.64, 14.58], [-5.63, -0.01, 15.5], [-4.25, 0.81, 16.5], [-4.22, 2.45, 6.63], [-4.23, 2.44, 8.69], [-1.41, 0.82, 9.63], [-2.82, 1.63, 10.59], [-2.82, 1.63, 12.58], [-2.82, 1.63, 14.59], [-2.81, 0.0, 15.51], [-1.42, 0.8, 16.64], [-4.22, -2.43, 6.63], [-4.23, -2.44, 8.69], [-2.82, 3.26, 9.63], [-4.23, 4.07, 10.59], [-4.22, 4.07, 12.58], [-4.22, 4.07, 14.6], [-4.23, 2.44, 15.54], [-2.8, 3.26, 16.64], [-1.4, 2.45, 6.63], [-1.41, 2.44, 8.69], [-5.64, 3.26, 9.63], [-5.64, -3.25, 10.59], [-5.64, -3.26, 12.58], [-5.64, -3.26, 14.59], [-0.0, -0.0, 15.53], [-5.64, 3.24, 16.6], [-2.81, 4.89, 6.63], [-2.82, 4.88, 8.69], [-5.64, -1.62, 9.63], [-1.41, 4.07, 10.59], [-1.41, 4.06, 12.58], [-1.42, 4.05, 14.59], [-1.41, 2.43, 15.54], [-5.61, -1.63, 16.5], [-2.81, 0.01, 6.63], [-2.82, 0.0, 8.69], [-1.41, 5.69, 9.63], [-1.41, -0.81, 10.59], [-1.4, -0.82, 12.58], [-1.4, -0.82, 14.59], [-2.81, 4.88, 15.55], [-1.39, 5.66, 16.55], [-3.89, 5.15, 27.21], [-4.58, 3.12, 24.43], [-2.64, 3.8, 21.18], [-4.29, 4.25, 18.39], [-3.19, 1.49, 27.21], [-3.87, -0.54, 24.43], [-1.68, 0.09, 21.19], [-3.3, 0.54, 18.52], [-6.71, 2.71, 27.21], [-1.76, 5.56, 24.43], [-5.21, 1.27, 21.49], [-1.39, 6.98, 18.48], [-6.01, -0.95, 27.21], [-1.06, 1.9, 24.43], [-4.7, -2.25, 21.49], [-0.94, 3.33, 18.54]], "largest_force_eV_per_A": 0.072}, "notes_on_the_results": {"warnings": ["The joined cell has rearranged, moving an atom of La in La by 1.5 Å, and another search could end elsewhere.", "Alone, the slab of La has rearranged, moving an atom of La by 2.1 Å. Its bare levels are that slab's, and the work is measured against it.", "In the joined cell, through much of the slab of La, some distances between neighbours have changed by about 0.3 Å beyond any strain, so it may no longer have the structure that is named."]}, "run_times": ["structure search with the learned potential PET-MAD and D3 (72 atoms): 123 s on 16 vCPUs (Intel Xeon).", "r²SCAN+rVV10 relaxation of a slab in our DFT code (72 atoms): 2,320 s on 16 vCPUs (AMD EPYC).", "r²SCAN+rVV10 single point of a slab in our DFT code, 2 runs (16 to 72 atoms): 102 to 1,070 s each on 16 vCPUs (AMD EPYC, Intel Xeon).", "r²SCAN+rVV10 relaxation of a slab in our DFT code, 3 runs (56 to 72 atoms): 70 to 633 s each on 16 vCPUs (AMD EPYC).", "r²SCAN+rVV10 single point of a slab in our DFT code, 3 runs (56 to 72 atoms): 89 to 186 s each on 16 vCPUs (AMD EPYC).", "r²SCAN+rVV10 relaxation of a slab in our DFT code (16 atoms): 385 s on 16 vCPUs (AMD EPYC)."]}